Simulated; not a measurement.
{"guest": "Ta", "face": "Mo₃Si(110)", "about": "Ta in place of Mo, from the face inwards. That bears on whether it gathers at the face of a growing film of Mo3Si, or is buried in it. The face was cut from the crystal with a = 4.89 Å, with Si outermost.", "method": "Plane-wave PAW DFT in VASP 6.6.1, with its usual datasets at 450 eV. rev-vdW-DF2 made the structures, from the proposals of the learned potential PET-MAD. RPBE, BEEF-vdW and r²SCAN+rVV10 are single points on those, with all lengths scaled to each one's own lattice. The face is an ideal one, in a small cell with no other defect, and energies are electronic unless they say otherwise. The slab is Mo36Si16, 10.1 Å thick with its lowest 16 atoms held, in a cell of 0.68 nm² by 23.9 Å. Its k-mesh is 3×3 for structures and 4×4 shifted for energies, which are extrapolated from a Gaussian smearing of 0.2 eV, and have a dipole correction. The slab's runs have no spin, and each state was tested for a magnet from one start in rev-vdW-DF2. Against rev-vdW-DF2's, lengths are +0.8% in RPBE, +0.4% in BEEF-vdW, -0.2% in r²SCAN+rVV10. The guest is counted from solid Ta, and the atom that it replaces from solid Mo, which needn't be in equilibrium with this compound.", "search": "One Mo atom was replaced in each of 4 of its planes. At each site, PET-MAD relaxed 32 starts up to 1.5 Å off the site, and DFT the lowest one or two that stayed within 2.4 Å of it and left the other atoms on theirs. Any structure in which whole planes of the film had slid was set aside, even if lower, since these values are for the unfaulted film. The guest may be lower between the atoms, on top of the face, or where a neighbour has filled the site, none of which is sought here, and nor is any barrier.", "known_errors": ["Our check against measurements, mostly quoted ones, had only lone atoms in pure metals, with no halogen and only two on a lattice site. It added the interstitials' zero-point energies. For the deepest H's energy against the enthalpy of solution in the bulk, in 14 cases (H), rev-vdW-DF2 was off by a mean 0.11 eV (24% of their mean size), and by 21% in the changes between them, which met our mark. The first figure is 42% in RPBE, 52% in BEEF-vdW and 23% in r²SCAN+rVV10. For the face's state against the deepest, beside the enthalpy of segregation, in 15 cases (C, S, Si and H), rev-vdW-DF2 was off by a mean 0.29 eV (23% of their mean size), and by 56% in the changes between them, which missed our mark. The first figure is 25% in RPBE, 25% in BEEF-vdW and 30% in r²SCAN+rVV10. Those on a lattice site were off by 0.70 eV (50%) and 0.75 eV (79%), against measurements that we had marked beforehand as weak.", "In random samples, the differences between a case's states and tops moved by a mean 0.01 eV (1% of their mean size) and at most 0.10 eV, in 174 cases, with two more k-points each way in rev-vdW-DF2. Lone atoms' formation energies then moved by a mean 0.01 eV (1% of their mean size) and at most 0.14 eV, in 171 cases. The Bader charges' grid wasn't tested.", "Our DFT code, a second code with its own datasets, differed on the energies between states and tops by a mean 0.02 eV (1% of their mean size) and at most 0.14 eV, in 122 cases, and in r²SCAN+rVV10 by a mean 0.02 eV (1% of their mean size) and at most 0.15 eV, in 122 cases. It didn't repeat the formation energies.", "On lattice sites, a larger slab moved those differences in rev-vdW-DF2 by a mean 0.11 eV (13% of their mean size) and at most 0.53 eV, in 18 cases, and the formation energies by a mean 0.09 eV (5% of their mean size) and at most 0.59 eV, in 20 cases.", "Between the atoms, a larger slab moved those differences in rev-vdW-DF2 by a mean 0.08 eV (4% of their mean size) and at most 0.37 eV, in 9 cases, and the formation energies by a mean 0.05 eV (4% of their mean size) and at most 0.20 eV, in 9 cases.", "With three times the starts, on the same potential, 1 of 119 states and 1 of 15 tops were new or over 0.05 eV lower."], "sites": [{"site_under_the_outermost_atoms_Å": 0.6, "the_guest_lies": "in the site", "formation_energy_eV": {"rev-vdW-DF2": -0.46, "RPBE": -0.45, "BEEF-vdW": -0.43, "r²SCAN+rVV10": -0.55, "range": "0.12 eV, 25% of their mean size", "signs": "agree"}, "energy_over_that_at_4.1_Å_eV": {"rev-vdW-DF2": -0.29, "RPBE": -0.3, "BEEF-vdW": -0.28, "r²SCAN+rVV10": -0.33, "range": "0.05 eV, 17% of their mean size", "signs": "agree"}, "in_rev-vdW-DF2": {"move_off_the_site_Å": 0.08, "height_over_the_clean_face's_outermost_atoms_Å": -0.49, "nearest_neighbours_Å": {"Mo": [2.57, 2.96, 2.96, 3.08, 3.08, 3.09, 3.09], "Si": [2.64, 2.64, 2.69, 2.84]}, "bader_charge_e": 0.87, "largest_move_of_a_film_atom_Å": 0.06, "it_and_its_neighbours_Å": "Ta 0.00 0.00 -0.49; Mo -1.43 1.01 -2.38; Si 2.02 1.62 0.02; Si -0.86 -2.45 0.02; Si -2.16 1.53 0.02; Si 0.62 -0.44 -3.23; Mo 2.74 -0.44 -1.53; Mo 1.32 -2.44 -1.53; Mo 1.25 2.10 -2.37; Mo -1.57 -1.88 -2.37; Mo -2.96 -0.89 -0.56; Mo -0.15 3.09 -0.56"}}, {"site_under_the_outermost_atoms_Å": 1.5, "the_guest_lies": "in the site", "formation_energy_eV": {"rev-vdW-DF2": -0.2, "RPBE": -0.19, "BEEF-vdW": -0.18, "r²SCAN+rVV10": -0.27, "range": "0.09 eV, 43% of their mean size", "signs": "agree"}, "energy_over_that_at_4.1_Å_eV": {"rev-vdW-DF2": -0.04, "RPBE": -0.04, "BEEF-vdW": -0.03, "r²SCAN+rVV10": -0.06, "range": "0.03 eV, of values near zero", "signs": "too near zero to tell"}, "in_rev-vdW-DF2": {"move_off_the_site_Å": 0.05, "height_over_the_clean_face's_outermost_atoms_Å": -1.48, "nearest_neighbours_Å": {"Mo": [2.47, 2.47, 2.96, 2.96, 3.01, 3.01, 3.09, 3.1], "Si": [2.67, 2.67, 2.74, 2.74]}, "bader_charge_e": 0.69, "largest_move_of_a_film_atom_Å": 0.03, "it_and_its_neighbours_Å": "Ta 0.00 0.00 -1.48; Mo -1.42 -2.03 -1.52; Mo 1.42 2.03 -1.52; Si 0.78 -2.06 0.02; Si -0.78 2.06 0.02; Si 2.12 0.01 -3.22; Si -2.12 -0.01 -3.22; Mo -2.77 0.46 -0.55; Mo 2.77 -0.46 -0.55; Mo 0.00 -1.50 -4.09; Mo 0.00 1.50 -4.09; Mo -1.50 2.56 -2.37; Mo 1.50 -2.56 -2.37"}}, {"site_under_the_outermost_atoms_Å": 2.4, "the_guest_lies": "in the site", "formation_energy_eV": {"rev-vdW-DF2": -0.09, "RPBE": -0.07, "BEEF-vdW": -0.08, "r²SCAN+rVV10": -0.13, "range": "0.06 eV, of values near zero", "signs": "agree"}, "energy_over_that_at_4.1_Å_eV": {"rev-vdW-DF2": 0.08, "RPBE": 0.08, "BEEF-vdW": 0.07, "r²SCAN+rVV10": 0.08, "range": "0.01 eV, of values near zero", "signs": "agree"}, "in_rev-vdW-DF2": {"move_off_the_site_Å": 0.03, "height_over_the_clean_face's_outermost_atoms_Å": -2.35, "nearest_neighbours_Å": {"Mo": [2.53, 2.54, 2.9, 2.9, 3.0, 3.0, 3.03, 3.03, 3.07, 3.07], "Si": [2.58, 2.67, 2.78, 2.78]}, "bader_charge_e": 0.71, "largest_move_of_a_film_atom_Å": 0.07, "it_and_its_neighbours_Å": "Ta 0.00 0.00 -2.35; Mo -1.49 1.06 -4.10; Mo 1.43 -1.01 -0.50; Si -0.72 0.51 0.07; Si 2.06 -1.46 -3.22; Si -2.20 -1.45 -3.23; Si 0.63 2.56 -3.23; Mo 2.68 1.11 -2.37; Mo -0.16 -2.90 -2.37; Mo -0.07 -1.45 -4.97; Mo 1.34 0.55 -4.97; Mo -1.56 -1.89 -0.56; Mo 1.26 2.10 -0.56; Mo -2.90 0.56 -1.52; Mo -1.49 2.55 -1.52"}}, {"site_under_the_outermost_atoms_Å": 4.1, "the_guest_lies": "in the site", "formation_energy_eV": {"rev-vdW-DF2": -0.17, "RPBE": -0.15, "BEEF-vdW": -0.15, "r²SCAN+rVV10": -0.22, "range": "0.07 eV, 41% of their mean size", "signs": "agree"}, "in_rev-vdW-DF2": {"move_off_the_site_Å": 0.02, "height_over_the_clean_face's_outermost_atoms_Å": -4.07, "nearest_neighbours_Å": {"Mo": [2.47, 2.53, 2.98, 2.98, 3.0, 3.0, 3.0, 3.0, 3.01, 3.01], "Si": [2.74, 2.74, 2.74, 2.77]}, "bader_charge_e": 0.69, "largest_move_of_a_film_atom_Å": 0.05, "it_and_its_neighbours_Å": "Ta 0.00 0.00 -4.07; Mo -1.42 1.00 -5.83; Mo 1.51 -1.07 -2.34; Si -0.72 -2.50 -3.21; Si 2.12 1.51 -3.21; Si -2.13 1.51 -3.22; Si 0.69 -0.49 -6.71; Mo -1.42 -0.50 -1.51; Mo -0.01 1.51 -1.51; Mo 1.41 -2.49 -4.97; Mo 2.82 -0.49 -4.97; Mo -1.44 -1.98 -5.81; Mo 1.38 2.02 -5.81; Mo -2.84 -0.99 -4.08; Mo -0.01 3.01 -4.08"}}], "run_times": ["rev-vdW-DF2 single points on a crystal at several volumes in VASP, 3 runs (1 to 8 atoms): 353 to 710 s each on 16 vCPUs (AMD EPYC).", "RPBE single points on a crystal at several volumes in VASP, 3 runs (1 to 8 atoms): 25 to 120 s each on 16 vCPUs (AMD EPYC).", "BEEF-vdW single points on a crystal at several volumes in VASP, 3 runs (1 to 8 atoms): 386 to 517 s each on 16 vCPUs (AMD EPYC, Intel Xeon).", "r²SCAN+rVV10 single points on a crystal at several volumes in VASP, 3 runs (1 to 8 atoms): 94 to 455 s each on 16 vCPUs (AMD EPYC).", "a search with the learned potential PET-MAD, 5 runs (52 atoms): 41 to 49 s each on 16 vCPUs (AMD EPYC).", "rev-vdW-DF2 relaxation of a slab in VASP, with the learned potential PET-MAD choosing the steps, 6 runs (52 atoms): 652 to 1,158 s each on 16 vCPUs (AMD EPYC, Intel Xeon).", "rev-vdW-DF2 single point on a slab in VASP, with Bader's charges by critic2, 5 runs (52 atoms): 623 to 775 s each on 16 vCPUs (AMD EPYC, Intel Xeon).", "RPBE, BEEF-vdW and r²SCAN+rVV10 single points on a slab in VASP, 5 runs (52 atoms): 2,037 to 3,942 s each on 16 vCPUs (AMD EPYC, Intel Xeon).", "rev-vdW-DF2 test for spin in VASP, 5 runs (52 atoms): 1,137 to 1,964 s each on 16 vCPUs (AMD EPYC, Intel Xeon)."]}